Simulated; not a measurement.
{"formula": "Ca2Pt2O7", "space_group": "Fd-3m", "property": "magnetocrystalline anisotropy and orbital moments", "method": {"name": "r²SCAN with spin–orbit coupling, by second variation with a local stand-in for r²SCAN's exchange–correlation kernel in the spins' response", "program": "dft", "known_error": "On 20 ferromagnetic metals in our tests, given their measured structures and orders, it had the measured easy direction for 15 and the anisotropy constant within a factor of two for 10, but another order can reverse its sign."}, "notes": ["These values belong to the calculated collinear order, which may well not be the real one, and another order would have others.", "The finest k-mesh has 125 points, with 149 empty bands and a smearing of 0.1 eV.", "By its cubic symmetry the crystal has no anisotropy of second order.", "An element's sites are numbered as they come in the structure.", "The remaining notes are on the crystal's structure and ground state.", "Without a U, r²SCAN can turn an insulating oxide or halide with moments into a metal.", "The magnetic orders were compared without spin–orbit coupling, which is strong on Pt, and can change which is lowest.", "r²SCAN can give a metal moments that are too large, or that the real one lacks, and can choose the wrong order."], "caution": "The crystal's structure or ground state is in some doubt; see the notes after the results.", "structure": {"origin_choice": 2, "cell": {"a": 10.218}, "sites": [["Ca", "16c", 0, 0, 0], ["Pt", "16d", 0.5, 0.5, 0.5], ["O", "8a", 0.125, 0.125, 0.125], ["O", "48f", 0.4213, 0.125, 0.125]], "relaxed_in": "r²SCAN", "starting_structure": "a calculated one from the Alexandria database"}, "values": {"anisotropy_constant_MJ_per_m3": null}, "ground_state": {"method": "r²SCAN", "program": "dft", "energy_above_hull_meV_per_atom": 39, "magnetic_order": "ferromagnetic"}, "notes_on_the_results": {"notes": ["None of the figures below is given as a value, since it is an oxide or a halide that comes out as a metal, which is often false and then spoils the anisotropy.", "Spin–orbit coupling is added to the collinear state by second variation. In r²SCAN the spin moments within atomic spheres are Pt 0.29, O1 0.29, O2 0.13 μB. The net spin moment gives μ₀M = 0.17 T.", "Orbital moments within atomic spheres, in second variation, with the spins along a, and positive where parallel to the atom's spin: Pt 0.064; O1 0.003; O2 0.013 μB.", "The remaining notes are on the crystal's structure and ground state.", "The Pt ions lie on a symmetry axis and, by a rough count from the net moment, may have their d level partly filled. Uniform strains that split it led to no clearly lower state, but no run started from a Jahn–Teller distortion that alternates from ion to ion. So r²SCAN could have missed a gap that needs such a distortion, or an order of the orbitals or charges."]}, "run_times": {"this_property": ["r²SCAN single point with force-theorem magnetic anisotropy (22 atoms, 5×5×5 k-mesh, spin-polarised): 35 s on 16 vCPUs (AMD EPYC)."]}}